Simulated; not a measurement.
{"formula": "V2AuAl", "space_group": "P4/mmm", "property": "Bader charges", "method": {"name": "r²SCAN, with Bader's analysis of the density", "program": "our DFT code", "known_error": "In our tests on over 100 crystals, our DFT code's and VASP's mean charges of an element differed by 0.01 e in the median, and by about 0.3 e at most, in perchlorates, where our DFT code's match a calculation with all the electrons."}, "notes": ["A Bader charge is not an oxidation state: in a salt it's usually smaller, and in an alloy it also counts how the atoms share the space.", "Our own script averages the atoms' charges, and gives any maximum of the density on a bond between two like atoms of a non-metal or metalloid to those atoms.", "Electrons between the atoms, as in an electride, count as an atom's unless the density has a maximum there.", "The values leave out spin–orbit coupling.", "The remaining notes are on the crystal's structure and ground state.", "r²SCAN can give a metal moments that are too large, or that the real one lacks, and can choose the wrong order.", "r²SCAN's large moments on V made several metals' volumes over 5% too large in our tests."], "structure": {"cell": {"a": 3.731, "c": 4.297}, "sites": [["V", "2e", 0, 0.5, 0.5], ["Au", "1a", 0, 0, 0], ["Al", "1c", 0.5, 0.5, 0]], "relaxed_in": "r²SCAN", "starting_structure": "a calculated one from the Alexandria database"}, "values": {"mean_charges_e": {"V": 0.68, "Au": -2.35, "Al": 1.0}, "mean_basin_volumes_Å3": {"V": 12.1, "Au": 25.5, "Al": 10.2}}, "ground_state": {"method": "r²SCAN", "program": "our DFT code", "energy_above_hull_meV_per_atom": 0, "magnetic_order": "antiferromagnetic"}, "run_times": {"this_property": ["Our DFT code, r²SCAN single point with Bader charges (8 atoms, 726 k-points, spin-polarised): 34 s on 4 vCPUs (AMD EPYC)."]}}